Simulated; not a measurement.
{"formula": "BeGeSb2", "space_group": "I-42d", "property": "lattice thermal conductivity", "of": {"temperature_K": 600}, "method": {"name": "the phonons' Boltzmann equation with three-phonon, four-phonon and isotope scattering, and wave-like tunnelling between branches, on forces from r²SCAN+rVV10", "program": "The DFT code, phono3py 4.13 and FourPhonon 1.3, with our own scripts for the force constants", "known_error": "In our test of r²SCAN near 300 K on 44 crystals that are bonded in three dimensions, it lay typically 13% above single crystals' measured values and 50% above polycrystals', and one in ten was off by a factor of 2."}, "notes": ["The crystal is taken as perfectly ordered, and any mixing of its elements on one kind of site, as in a solid solution, would usually lower the conductivity, and greatly if their masses differ widely.", "The conductivity is a mean over directions, for the perfect lattice as it is at 0 K, whether or not that survives to this temperature.", "The force constants were fitted to the forces in 140 randomly displaced supercells, without the long-range forces of Born charges, for which the crystal's gap in r²SCAN+rVV10 is too narrow.", "The strongest bonds set the cubic forces' share, which says little of a loosely held atom.", "The carriers' medians are weighted by the heat that each mode carries, and that of the free path needn't be the product of the other two. These medians follow whichever modes still carry the heat, so more scattering can raise them.", "Branches are counted from the lowest at each wavevector.", "The phonons' mesh has 1,210 wavevectors, and a listed mode's share of the heat is that of all its equivalent wavevectors together. The modes nearest Γ also stand for the longer waves that the mesh misses, so their shares, and those of the lowest frequencies, depend on the mesh. The four-phonon rates are sampled at random, so the lifetime and share of a mode that is scattered mostly that way can be far off.", "Tunnelling between branches is in the conductivity, and is left out of the shares of the heat and of the medians.", "The grains' walls are taken to scatter every phonon. The values by axis within one grain have the bulk crystal's tunnelling.", "Wavevectors q are in the reciprocal axes of the conventional cell.", "The values leave out spin–orbit coupling.", "The remaining notes are on the crystal's structure and ground state.", "With spin–orbit coupling a gap in r²SCAN+rVV10 is usually too narrow, so it needn't be nearer the real one than the gap without."], "caution": "The crystal's structure or ground state is in some doubt; see the notes after the results.", "values": {"conductivity_W_per_m_K": 16, "conductivity_by_axis_W_per_m_K": {"a": 16, "b": 16, "c": 16}, "isotopically_pure_conductivity_W_per_m_K": 16, "conductivity_in_100_nm_grains_W_per_m_K": 6.3, "conductivity_by_axis_within_one_100_nm_grain_W_per_m_K": {"a": 6.6, "b": 6.6, "c": 5.8}, "frequency_below_which_heat_is_carried_in_100_nm_grains_cm-1": {"50%": 60, "90%": 112}, "percent_of_heat_by_the_lowest_three_branches_in_100_nm_grains": 59, "lattice_thermal_diffusivity_mm2_per_s": 10, "isochoric_heat_capacity_MJ_per_m3_K": 1.6, "heat_carriers": {"median_free_path_nm": 200, "median_speed_km_per_s": 2.3, "median_lifetime_ps": 76, "percent_of_heat_capacity_that_carries_half_the_heat": 1.0}, "frequency_below_which_heat_is_carried_cm-1": {"50%": 45, "90%": 99}, "percent_of_heat_by_frequency_cm-1": {"0 to 20": 9, "20 to 40": 30, "40 to 60": 37, "60 to 80": 8, "80 to 100": 7, "100 to 120": 6, "over 120": 3}, "percent_of_heat_by_branch": {"1": 29, "2": 25, "3": 27, "4": 2, "5": 2, "6": 2, "7 to 24": 13}, "modes_that_carry_the_most_heat": [{"branch": 3, "at": "q = (1/11, 0, 0)", "equivalent_wavevectors": 4, "frequency_cm-1": 22, "speed_km_per_s": 4.2, "lifetime_ps": 390, "percent_of_heat": 5.3}, {"branch": 1, "at": "q = (1/11, 0, 1/5)", "equivalent_wavevectors": 8, "frequency_cm-1": 18, "speed_km_per_s": 2.3, "lifetime_ps": 610, "percent_of_heat": 4.4}, {"branch": 3, "at": "q = (0, 0, 1/5)", "equivalent_wavevectors": 2, "frequency_cm-1": 24, "speed_km_per_s": 4.3, "lifetime_ps": 440, "percent_of_heat": 3.4}, {"branch": 3, "at": "q = (1/11, 1/11, 0)", "equivalent_wavevectors": 4, "frequency_cm-1": 34, "speed_km_per_s": 4.4, "lifetime_ps": 200, "percent_of_heat": 2.6}, {"branch": 3, "at": "q = (1/11, 1/11, 1/5)", "equivalent_wavevectors": 8, "frequency_cm-1": 44, "speed_km_per_s": 4.6, "lifetime_ps": 83, "percent_of_heat": 2.1}, {"branch": 3, "at": "q = (1/11, 0, 1/5)", "equivalent_wavevectors": 8, "frequency_cm-1": 35, "speed_km_per_s": 4.3, "lifetime_ps": 71, "percent_of_heat": 1.8}, {"branch": 1, "at": "q = (2/11, 1/11, 0)", "equivalent_wavevectors": 8, "frequency_cm-1": 28, "speed_km_per_s": 2.6, "lifetime_ps": 240, "percent_of_heat": 1.7}, {"branch": 3, "at": "q = (2/11, 1/11, 1/5)", "equivalent_wavevectors": 16, "frequency_cm-1": 58, "speed_km_per_s": 4.0, "lifetime_ps": 52, "percent_of_heat": 1.7}], "heat_capacity_weighted_anharmonic_linewidth_percent_of_frequency": 1.1, "cubic_forces_at_classical_thermal_displacements_percent_of_harmonic": 23, "four_phonon_percent_of_heat_carrying_phonons_scattering": 20, "tunnelling_percent_of_conductivity": 1}, "structure": {"cell": {"a": 5.845, "c": 11.744}, "sites": [["Be", "4a", 0, 0, 0], ["Ge", "4b", 0, 0, 0.5], ["Sb", "8d", 0.22, 0.25, 0.125]], "relaxed_in": "r²SCAN+rVV10", "starting_structure": "a calculated one from the Alexandria database"}, "ground_state": {"method": "r²SCAN+rVV10", "program": "dft", "energy_above_hull_meV_per_atom": 15, "magnetic_order": "none"}, "notes_on_the_results": {"notes": ["The conductivity would be 28% higher without four-phonon scattering, and unchanged in the relaxation-time approximation.", "Our own correction for the longest sound waves, which phono3py's mesh samples poorly, gives 11% of the conductivity.", "By the fitted force constants, the lowest optical mode at Γ is 70 cm⁻¹, moving the atoms mostly perpendicular to c, with 72% of its kinetic energy on Sb and 26% on Ge; and the lowest mode of the waves that double the cell, at q = (1/2, 1/2, 0), is 53 cm⁻¹, moving the atoms mostly perpendicular to c, with 74% of its kinetic energy on Sb and 25% on Ge.", "A separate calculation of its harmonic spectrum, by frozen waves, found no imaginary mode at its own wavevectors.", "The remaining notes are on the crystal's structure and ground state.", "In r²SCAN+rVV10, a gap as narrow as this crystal's is often half the real one, or less."]}, "run_times": {"this_property": ["Drawing of randomly displaced supercells: 1 s on 4 vCPUs (AMD EPYC).", "r²SCAN+rVV10 single point, 144 runs: from 10 s (24 atoms, 32 k-points) to 61 s (40 atoms, 30 k-points) on 16 vCPUs, summing to 53 min.", "phono3py and FourPhonon, phonon Boltzmann transport with three-phonon scattering and randomly sampled four-phonon processes, after a fit of force constants to given forces (8 atoms, 1,210 three-phonon q-points): 3.6 min on 16 vCPUs (AMD EPYC).", "Together these used 15 vCPU-hours."]}}